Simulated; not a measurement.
{"reaction": "TiEtCl3 → TiHCl3 + C2H4", "what": "β-Hydride elimination from Et in trichloro(ethyl)titanium, in the gas", "ligands": {"Et": "ethyl"}, "about": "Each species is calculated as one uncharged molecule in vacuum, in its lowest form found, whatever its form in a real solid, liquid or vapour. Molecules are chosen to fill series, and some have never been made.", "series": ["β-Hydride elimination from Et in MEtCl3, in the gas", "β-Hydride elimination from X in TiCl3X, in the gas", "β-Hydride elimination from Et in TiEtZ3, in the gas"], "method": {"program": "The DFT code, in Gaussian basis sets, with all electrons and scalar relativity (X2C).", "structures": "Shapes, conformers and spins were searched with the learned potential OrbMol-v2. The lowest few of each spin were then relaxed in PBE0-D3(BJ), which also gave the harmonic vibrations. That used x2c-TZVPPall on C and H, and the energies' basis on other atoms.", "energies": "Single points on those structures, each with a search for lower electronic states, in x2c-TZVPPall (quadruple zeta from K on) with added diffuse functions, and with no counterpoise correction. Open shells are unrestricted, and so is a singlet where that lowers it. Each species has the spin that is lowest in ωB97M-V, which is the main method. ωB97M(2) is a double hybrid.", "CCSD(T)": "On restricted Hartree–Fock orbitals, in x2c-TZVPPall, plus MP2's change on going to x2c-QZVPPall with added diffuse functions. Hf to Hg instead have cc-pwCVTZ-PP and cc-pwCVQZ-PP, with core potentials. The valence is correlated, with any shells just under it, and the rest is frozen. It isn't extrapolated to a complete basis.", "thermal_terms": "An ideal gas at 1 bar, of rigid rotors with PBE0-D3(BJ)'s unscaled harmonic vibrations. The entropy of modes under about 100 cm⁻¹ is damped by Grimme's formula. Only one conformer counts, so entropies and free energies of floppy molecules are rough. All the methods share these terms, and the spin–orbit shift.", "charges_and_bond_orders": "Intrinsic charges and spin populations come from the DFT code's own form of intrinsic atomic orbitals, and bond orders are Wiberg–Mayer indices in similar orbitals.", "spin_orbit_coupling": "Only degenerate radicals' first-order lowering is counted, from their PBE0 orbitals, or for a free atom from the DFT code's built-in PBE atom."}, "check_against_measurements": "This kind of step is unchecked, as the check had no such case. On 16 measured enthalpies of reductive elimination (of H2, CH4, SiH4 or a halogen, mostly from groups 13 and 14), ωB97M-V is off by a mean of 11 kJ/mol (3.7%), and passes the marks that were set beforehand.", "check_of_the_search": "Of 139 random reactions that were searched again, with 2.5 times the effort and other random starts, 0 of 263 species and 2 of 32 saddles came out over 4 kJ/mol lower. The largest fall in a barrier was 41 kJ/mol (13%). The reaction enthalpies moved by a mean of 0.1 kJ/mol (0.04%). That leaves out 1 whose repeat hadn't ended.", "products_less_reactants": {"enthalpy_at_298_K_kJ_per_mol": {"ωB97M-V": 146.1, "PBE0-D3(BJ)": 165.2, "r²SCAN-D4": 161.0, "ωB97M(2)": 151.6, "CCSD(T)": 149.3}, "agreement": "The 5 values agree on its sign. They span 19 kJ/mol, or 13% of ωB97M-V's.", "its_parts_kJ_per_mol": {"ωB97M-V electronic energy": 161.4, "spin–orbit shift": 0.0, "PBE0-D3(BJ) zero-point energy": -16.5, "heating to 298 K": 1.1}, "PBE0-D3(BJ)_entropy_at_298_K_J_per_mol_K": 143, "ωB97M-V_Gibbs_energy_at_1_bar_kJ_per_mol": {"298 K": 104, "500 K": 73, "700 K": 44}, "D3(BJ)_dispersion's_part_of_PBE0's_value_kJ_per_mol": 12.6}, "barrier": {"path": "One step, in the reactant's spin, in which a hydrogen moves from the ligand's β carbon to the centre, through a four-membered ring. No other mechanism was searched, and one may be faster.", "search": "It's the lowest found in 16 tries with the learned potential OrbMol-v2, refined in PBE0-D3(BJ). It was followed downhill to both sides in PBE0-D3(BJ) too.", "check_against_measurements": "This reaction counts as unchecked, as the check had too few cases like it. A check on 9 measured activation energies (of β-hydride elimination from alkyls of B, Al and Ga, and of the decay of SiH4, Si2H6 and GeH4) missed its marks, as only 5 gave a saddle in PBE0. With ωB97M-V added for such saddles, 9 of the same cases give one, and ωB97M-V is off by a mean of 10 kJ/mol (6.3%), and most on Si2H6, whose saddle lies under its products. Its changes between like molecules are 83% off, and too few are clear for a verdict.", "notes": ["In enthalpy the saddle lies below the separate products, so parting those takes more than this barrier."], "from_the_separate_reactants_to_the_saddle_without_tunnelling": {"enthalpy_at_298_K_kJ_per_mol": {"ωB97M-V": 138.6, "PBE0-D3(BJ)": 145.5, "r²SCAN-D4": 143.4, "ωB97M(2)": 140.2, "CCSD(T)": 138.5}, "agreement": "The 5 values agree on its sign. They span 7 kJ/mol, or 5% of ωB97M-V's.", "its_parts_kJ_per_mol": {"ωB97M-V electronic energy": 149.0, "spin–orbit shift": 0.0, "PBE0-D3(BJ) zero-point energy": -8.4, "heating to 298 K": -2.0}, "PBE0-D3(BJ)_entropy_at_298_K_J_per_mol_K": -10, "ωB97M-V_Gibbs_energy_at_1_bar_kJ_per_mol": {"298 K": 142, "500 K": 143, "700 K": 145}, "D3(BJ)_dispersion's_part_of_PBE0's_value_kJ_per_mol": -1.5}, "saddle_in_PBE0-D3(BJ)": {"imaginary_wavenumber_cm⁻¹": 100, "breaking": [{"bond": "C–H", "length_Å": 1.982, "order": 0.13}, {"bond": "Ti–C", "length_Å": 2.562, "order": 0.25}], "forming": [{"bond": "Ti–H", "length_Å": 1.666, "order": 0.73}], "moving_hydrogen's_intrinsic_charge_e": -0.16, "centre's_intrinsic_charge_e": 1.16, "atoms_Å": "Ti 0.000 0.000 0.000; C -1.484 -1.180 -1.791; C -0.622 -0.383 -2.456; H -2.448 -0.814 -1.457; H -1.333 -2.250 -1.729; H -1.021 -1.310 0.132; H -0.855 0.655 -2.653; H 0.280 -0.782 -2.898; Cl 0.182 -0.293 2.160; Cl -0.991 1.957 -0.192; Cl 2.051 -0.302 -0.748"}}, "rates": {"method": "Transition-state theory for this one path, with no tunnelling or recrossing. It's capped where the step or its reverse would outrun the collisions of hard spheres 5 Å across. It's the forward rate alone, in the high-pressure limit, so a small molecule at a reactor's pressure can be far slower, and a surface far faster. The rates aren't checked against measurements, and an error of 10 kJ/mol changes one 8-fold at 300 °C. The methods share their entropies, whose error can be tenfold too, and isn't in the spread.", "200 °C": {"log10_of_the_rate_per_s": {"ωB97M-V": -2.8, "PBE0-D3(BJ)": -3.6, "r²SCAN-D4": -3.3, "ωB97M(2)": -3.0, "CCSD(T)": -2.8}, "spread_across_methods_in_powers_of_ten": 0.8, "in_ωB97M-V": {"set_by": "the saddle", "ΔH_kJ_per_mol": 138, "log10_of_the_prefactor_of_exp(−ΔH/RT)_per_s": 12.4}}, "300 °C": {"log10_of_the_rate_per_s": {"ωB97M-V": 0.0, "PBE0-D3(BJ)": -0.7, "r²SCAN-D4": -0.5, "ωB97M(2)": -0.2, "CCSD(T)": 0.0}, "spread_across_methods_in_powers_of_ten": 0.6, "in_ωB97M-V": {"set_by": "the saddle", "ΔH_kJ_per_mol": 137, "log10_of_the_prefactor_of_exp(−ΔH/RT)_per_s": 12.5}}, "400 °C": {"log10_of_the_rate_per_s": {"ωB97M-V": 1.9, "PBE0-D3(BJ)": 1.4, "r²SCAN-D4": 1.5, "ωB97M(2)": 1.8, "CCSD(T)": 1.9}, "spread_across_methods_in_powers_of_ten": 0.5, "in_ωB97M-V": {"set_by": "the saddle", "ΔH_kJ_per_mol": 137, "log10_of_the_prefactor_of_exp(−ΔH/RT)_per_s": 12.6}}}, "species": [{"species": "TiEtCl3", "name": "trichloro(ethyl)titanium", "formula": "C2H5Cl3Ti", "spin": "singlet", "starts_relaxed": {"by the learned potential": 16, "by DFT, until clearly higher": 1}, "in_PBE0-D3(BJ)": {"bonds_to_the_centre": [{"ligand": "Et", "count": 1, "distances_Å": {"Ti–C": 2.022}, "bond_order": 0.94, "relaxed_force_constant_N_per_m": 206, "ligand's_intrinsic_charge_e": -0.18}, {"ligand": "Cl", "count": 3, "distances_Å": {"Ti–Cl": 2.183}, "bond_order": 1.01, "relaxed_force_constant_N_per_m": 246, "ligand's_intrinsic_charge_e": -0.35}], "angles_degrees": {"C–Ti–Cl": [105], "Cl–Ti–Cl": [114]}, "centre's_charge_e": {"intrinsic": 1.24, "Bader": 1.99}, "dipole_moment_D": 2.09, "highest_filled_level_eV": -8.25, "orbital_gap_eV": 5.29, "zero_point_energy_kJ_per_mol": 178.3, "entropy_at_298_K_J_per_mol_K": 412, "strongest_harmonic_infrared_bands_[cm⁻¹,km/mol]": [[466, 53], [501, 136], [525, 77], [541, 96], [3040, 21]], "atoms_Å": "Ti 0.000 0.000 0.000; C -2.297 -1.389 -1.327; C -0.936 -0.782 -1.613; H -2.739 -1.795 -2.242; H -2.229 -2.206 -0.607; H -2.991 -0.648 -0.928; H -0.982 0.055 -2.320; H -0.216 -1.513 -2.002; Cl 0.233 -1.686 1.368; Cl -1.355 1.553 0.719; Cl 1.889 0.768 -0.779"}}, {"species": "TiHCl3", "name": "trichlorohydridotitanium", "formula": "HCl3Ti", "spin": "singlet", "starts_relaxed": {"by the learned potential": 16, "by DFT, until clearly higher": 3}, "in_PBE0-D3(BJ)": {"bonds_to_the_centre": [{"ligand": "H", "count": 1, "distances_Å": {"Ti–H": 1.659}, "bond_order": 0.88, "relaxed_force_constant_N_per_m": 193, "ligand's_intrinsic_charge_e": -0.21}, {"ligand": "Cl", "count": 3, "distances_Å": {"Ti–Cl": 2.163}, "bond_order": 1.07, "relaxed_force_constant_N_per_m": 265, "ligand's_intrinsic_charge_e": -0.32}], "angles_degrees": {"Cl–Ti–Cl": [115, 116], "Cl–Ti–H": [103]}, "centre's_charge_e": {"intrinsic": 1.16, "Bader": 1.99}, "dipole_moment_D": 0.17, "highest_filled_level_eV": -9.65, "orbital_gap_eV": 6.21, "zero_point_energy_kJ_per_mol": 27.7, "entropy_at_298_K_J_per_mol_K": 336, "strongest_harmonic_infrared_bands_[cm⁻¹,km/mol]": [[114, 4], [404, 9], [452, 59], [573, 292], [1842, 123]], "atoms_Å": "Ti 0.000 0.000 0.000; H 0.394 -1.609 0.091; Cl 0.156 0.405 -2.119; Cl 1.512 0.925 1.239; Cl -2.007 0.037 0.805"}}, {"species": "C2H4", "name": "ethylene", "formula": "C2H4", "smiles": "C=C", "spin": "singlet"}], "run_times": ["search over shapes, conformers and spins, with the learned potential OrbMol-v2, 3 runs (5 to 11 atoms): 14 to 33 s each on 4 vCPUs (AMD EPYC).", "PBE0-D3(BJ) relaxations and vibrations, in the DFT code, 3 runs (5 to 11 atoms): 10 to 248 s each on 4 vCPUs (AMD EPYC).", "single points in four functionals, with PBE0's charges and bond orders, in the DFT code, 4 runs (5 to 11 atoms): 17 to 324 s each on 4 vCPUs (AMD EPYC).", "CCSD(T) in a triple-zeta basis, and MP2 in a quadruple-zeta one, in the DFT code, 2 runs (11 atoms): 105 to 107 s each on 16 vCPUs (AMD EPYC).", "CCSD(T) in a triple-zeta basis, and MP2 in a quadruple-zeta one, in the DFT code (5 atoms): 16 s on 8 vCPUs (AMD EPYC).", "CCSD(T) in a triple-zeta basis, and MP2 in a quadruple-zeta one, in the DFT code (6 atoms): 5 s on 4 vCPUs (AMD EPYC).", "search for the saddle point, with the learned potential OrbMol-v2 (11 atoms): 114 s on 4 vCPUs (AMD EPYC).", "PBE0-D3(BJ) saddle search and vibrations, in the DFT code (11 atoms): 500 s on 4 vCPUs (AMD EPYC)."]}